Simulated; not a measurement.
{"formula": "SrAuSn2", "space_group": "Cmcm", "property": "electron–phonon coupling and superconductivity", "method": {"name": "An attempt at harmonic phonons and their coupling to the electrons by linear response in r²SCAN, without spin–orbit coupling", "program": "dft", "known_error": "In our tests, several metals that have been made had an imaginary phonon in PBEsol, and of the 48 that didn't, three had one in r²SCAN."}, "notes": ["The remaining notes are on the crystal's structure and ground state.", "r²SCAN puts grey tin, the reference for Sn, about 0.1 eV per atom too far below white tin, the metal (against the real difference in Mehl et al., arXiv:2010.07168). So a metal's formation energy can be about 0.1 eV too high for each Sn atom, as our fit to measured intermetallics also finds, with a wide scatter. That changes its energy above the hull only where elemental Sn is a competing phase."], "values": {"electron_phonon_coupling_lambda": null, "superconducting_temperature_K": null}, "structure": {"cell": {"a": 4.701, "b": 20.272, "c": 4.641}, "sites": [["Sr", "4c", 0, 0.1071, 0.25], ["Au", "4c", 0, 0.3286, 0.25], ["Sn", "4c", 0, 0.4605, 0.25], ["Sn", "4c", 0, 0.7505, 0.25]], "relaxed_in": "r²SCAN", "starting_structure": "a calculated one from the Materials Cloud three-dimensional crystals database, as copied in the data set Massive Atomic Diversity"}, "ground_state": {"method": "r²SCAN", "program": "dft", "energy_above_hull_meV_per_atom": 10, "magnetic_order": "none"}, "notes_on_the_results": {"notes": ["No value is given. In r²SCAN it has an imaginary harmonic phonon, of 4.2i meV at q = (0.33, 1, 0) in the reciprocal axes of the cell that is given. The crystal may distort, or be held by its atoms' own motion, or the functional may be wrong. A mode this small can also come from too few k-points. In that phonon, Sn has 94% of the atoms' mean square displacement. That displacement is 97% along a. Of the mean square motion between Sn and its nearest neighbours (Au and Sn), nearly all is across the bonds. Spin–orbit coupling is left out, which may matter with Au."]}, "run_times": {"this_property": ["r²SCAN single point, 2 runs (8 atoms): 6 s (48 k-points) and 19 s (432 k-points) on 4 vCPUs (AMD EPYC).", "r²SCAN relaxation (8 atoms, 160 k-points, 2 steps): 9 s on 16 vCPUs (AMD EPYC).", "r²SCAN DFPT electron–phonon coupling with its ground state, Boltzmann resistivity and Eliashberg equations, stopped early after an imaginary phonon (8 atoms, 243 k-points, 9-point q-mesh): 3.7 min on 60 vCPUs (Intel Xeon).", "Together these used 3.8 vCPU-hours."]}}